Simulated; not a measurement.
{"material": "La₀.₅Bi₀.₅GaO₃/YScO₃ on La₀.₅Bi₀.₅GaO₃(001)", "family": "junctions of perovskite oxides", "design": {"substrate": "La0.5Bi0.5GaO3", "face": "001", "first": "La0.5Bi0.5GaO3", "second": "YScO3"}, "junction": "La₀.₅Bi₀.₅GaO₃/YScO₃ on La₀.₅Bi₀.₅GaO₃(001)", "structure": "perovskite", "substrate": "La₀.₅Bi₀.₅GaO₃", "face": "(001)", "method": {"program": "dft", "version": "0.2.0 for most permittivities and relaxations of superlattices", "settings": "PAW at 520 eV. Each layer is relaxed in r²SCAN as a strained bulk crystal. Its band edges are those of a dielectric-dependent hybrid, which is PBE0 with its share of exact exchange set once to the inverse of the layer's electronic permittivity in r²SCAN. r²SCAN adds the shifts from a finer k-mesh and from spin–orbit coupling. The potentials at the atoms of an r²SCAN superlattice line up the two layers, whose middles are held while the interfaces relax, and the barriers are the mean of its two interfaces'."}, "check_against_measurements": {"summary": "The barrier for holes was compared with five measured junctions (Schafranek et al., 2011; Treske et al., 2015; Baniecki et al., 2017; Kim et al., 2019; Hoffmann et al., 2026), which are too few for a verdict. Two of the five are photoemission values that their authors think 0.3 and 0.4 eV too small, and two more junctions were left out since laboratories disagree. Its mean error was 0.58 eV in a value, more than the measured values' mean size of 0.34 eV, and 0.43 eV in a change between two junctions, which beats predicting no change (0.73 eV) only through one of the five. Two barriers calculated as 1.1 eV were measured as 0.16 and 0.30 eV, and one calculated as −0.54 eV as 0.15 eV. HSE06, which hadn't been chosen beforehand, did better on the same five, with 0.37 eV in a value and 0.16 eV in a change. The barrier for electrons did worse than predicting no change, with a mean error of 1.2 eV on six junctions, whose values were derived from valence offsets and gaps, or from tunnelling fits that their authors call underestimates (Kim et al., 2017 and 2019; Cho et al., 2021). Alloys and the gaps are unchecked.", "properties": {"barrier for holes": {"bar": "missed, with too few cases, an error in a change of 0.43 eV, against a bar of 0.35 and 0.73 for predicting no change, and an error in a value of 0.58 eV, against a bar of 0.17", "least_change_taken_as_resolved": "0.75 eV"}}, "failed": {"barrier for electrons": "an error in a change of 0.83 eV, against a bar of 0.13 and 0.27 for predicting no change"}}, "warnings": "An alloy is one small ordered cell, the interfaces are undoped, and the atoms don't vibrate. Whether a layer could be grown, or would relax its strain, separate or take another structure, is untested. Each bulk layer keeps a centre of inversion, so a ferroelectric is calculated unpolarised. The superlattice's free planes can polarise. In five junctions with a titanate, barring their moves in the plane changed the r²SCAN line-up by up to 0.05 eV. Relaxed in the DFT code's r²SCAN, eleven alloys' lattice constants lay from 0.1% below to 0.8% above the interpolated ones, so an alloy's strains can be out by that much. Two B cations in equal amounts are in rock-salt order, whose gap may be far from a random alloy's. The layers share an AO plane at one interface and a BO₂ plane at the other, and the barriers are the mean of the two. Those planes leave no charge even where the cations' valences differ, so any electron gas is left out.", "definitions": "The barrier for electrons is the second layer's conduction edge less the first's, and that for holes is the first's valence edge less the second's. Of the four methods, the last is the result, and the only one that the check against measurements speaks of. The substrate only sets the lattice in the plane. Strain is positive under tension, against a lattice that in an alloy is interpolated linearly between calculated ones.", "barriers_from_the_first_layer_into_the_second_eV": {"r²SCAN": {"electrons": 0.887, "holes": 0.3}, "HSE06": {"electrons": 1.249, "holes": 0.473}, "dielectric-dependent hybrid": {"electrons": 1.35, "holes": 0.682}, "that hybrid with spin–orbit coupling": {"electrons": 2.115, "holes": 0.674}}, "calculated_alignment": "straddling (type I)", "layers": [{"material": "La₀.₅Bi₀.₅GaO₃", "is_an_ordered_model_of_an_alloy": true, "strains_along_the_cell_vectors_in_the_plane_percent": [0.0, 0.0], "principal_strains_in_the_plane_percent": [0.0, 0.0], "strain_along_the_growth_percent": 0.23, "mean_bonds_A": {"Ga–O": 1.99}, "mean_B_O_B_angles_degrees": {"in the plane": 155.5, "across the plane": 155.4}, "electronic_permittivity_r2scan": 5.34, "share_of_exact_exchange": 0.187, "orbitals_of_the_edges_r2scan": {"valence": {"O 2p": 0.841, "La 4f": 0.006, "Bi 6s": 0.134}, "conduction": {"O 2s": 0.064, "O 2p": 0.128, "Ga 4p": 0.022, "La 5d": 0.074, "La 4f": 0.077, "Bi 6p": 0.629}}, "gap_eV": {"r²SCAN": 3.845, "HSE06": 4.605, "dielectric-dependent hybrid": 4.843, "that hybrid with spin–orbit coupling": 4.082}, "structure_before_relaxing_A": {"symbols": ["O", "O", "O", "O", "O", "O", "O", "O", "O", "O", "O", "O", "Ga", "Ga", "Ga", "Ga", "La", "Bi", "La", "Bi"], "cell": [[5.497, 0.0, 0.0], [0.0, 5.497, 0.0], [0.0, 0.0, 7.774]], "positions": [[1.236825, 1.511675, -0.194348], [3.985325, 1.236825, 0.194348], [1.511675, 4.260175, -0.194348], [4.260175, 3.985325, 0.194348], [0.274852, 0.0, 1.9435], [2.473648, 2.7485, 1.9435], [1.236825, 1.511675, 4.081348], [3.985325, 1.236825, 3.692652], [1.511675, 4.260175, 4.081348], [4.260175, 3.985325, 3.692652], [-0.274852, 0.0, 5.8305], [3.023352, 2.7485, 5.8305], [0.0, 0.0, 0.0], [2.7485, 2.7485, 0.0], [0.0, 0.0, 3.887], [2.7485, 2.7485, 3.887], [2.7485, 0.0, 1.9435], [0.0, 2.7485, 1.9435], [2.7485, 0.0, 5.8305], [0.0, 2.7485, 5.8305]]}, "structure_after_relaxing_A": {"symbols": ["O", "O", "O", "O", "O", "O", "O", "O", "O", "O", "O", "O", "Ga", "Ga", "Ga", "Ga", "La", "Bi", "La", "Bi"], "cell": [[5.497, 0.0, 0.0], [0.0, 5.497, 0.0], [0.0, 0.0, 7.791806]], "positions": [[1.163069, 1.584994, 7.469744], [3.906419, 1.161682, 0.267566], [1.590581, 4.335318, 7.524239], [4.333931, 3.912006, 0.322061], [0.373529, 0.149759, 1.947951], [2.302505, 2.785338, 1.947951], [1.163069, 1.584994, 4.217964], [3.906419, 1.161682, 3.628336], [1.590581, 4.335318, 4.163469], [4.333931, 3.912006, 3.573842], [5.123471, -0.149759, 5.843854], [3.194495, 2.711662, 5.843854], [-0.0, -0.0, 0.0], [2.7485, 2.7485, 0.0], [-0.0, -0.0, 3.895903], [2.7485, 2.7485, 3.895903], [2.793052, -0.176911, 1.947951], [-0.011001, 2.513268, 1.947951], [2.703948, 0.176911, 5.843854], [0.011001, 2.983732, 5.843854]]}}, {"material": "YScO₃", "is_an_ordered_model_of_an_alloy": false, "strains_along_the_cell_vectors_in_the_plane_percent": [-1.38, -1.38], "principal_strains_in_the_plane_percent": [-1.38, -1.38], "strain_along_the_growth_percent": 1.7, "mean_bonds_A": {"Sc–O": 2.091}, "mean_B_O_B_angles_degrees": {"in the plane": 140.7, "across the plane": 138.3}, "electronic_permittivity_r2scan": 4.34, "share_of_exact_exchange": 0.23, "orbitals_of_the_edges_r2scan": {"valence": {"O 2p": 0.965, "Y 4p": 0.006, "Y 4d": 0.025}, "conduction": {"O 2p": 0.058, "Sc 3d": 0.844, "Y 4d": 0.097}}, "gap_eV": {"r²SCAN": 5.033, "HSE06": 6.327, "dielectric-dependent hybrid": 6.875, "that hybrid with spin–orbit coupling": 6.87}, "structure_before_relaxing_A": {"symbols": ["O", "O", "O", "O", "O", "O", "O", "O", "O", "O", "O", "O", "Sc", "Sc", "Sc", "Sc", "Y", "Y", "Y", "Y"], "cell": [[5.497, 0.0, 0.0], [0.0, 5.497, 0.0], [0.0, 0.0, 7.949069]], "positions": [[1.236825, 1.511675, -0.198722], [3.985325, 1.236825, 0.198722], [1.511675, 4.260175, -0.198722], [4.260175, 3.985325, 0.198722], [0.274856, 0.0, 1.987267], [2.473644, 2.7485, 1.987267], [1.236825, 1.511675, 4.173257], [3.985325, 1.236825, 3.775812], [1.511675, 4.260175, 4.173257], [4.260175, 3.985325, 3.775812], [-0.274856, 0.0, 5.961802], [3.023356, 2.7485, 5.961802], [0.0, 0.0, 0.0], [2.7485, 2.7485, 0.0], [0.0, 0.0, 3.974534], [2.7485, 2.7485, 3.974534], [2.7485, 0.0, 1.987267], [0.0, 2.7485, 1.987267], [2.7485, 0.0, 5.961802], [0.0, 2.7485, 5.961802]]}, "structure_after_relaxing_A": {"symbols": ["O", "O", "O", "O", "O", "O", "O", "O", "O", "O", "O", "O", "Sc", "Sc", "Sc", "Sc", "Y", "Y", "Y", "Y"], "cell": [[5.497, 0.0, 0.0], [0.0, 5.497, 0.0], [0.0, 0.0, 8.016922]], "positions": [[1.08082, 1.668243, 7.460309], [3.82932, 1.080257, 0.556613], [1.66768, 4.416743, 7.460309], [4.41618, 3.828757, 0.556613], [0.704744, 0.293125, 2.004231], [2.043756, 3.041625, 2.004231], [1.08082, 1.668243, 4.565074], [3.82932, 1.080257, 3.451848], [1.66768, 4.416743, 4.565074], [4.41618, 3.828757, 3.451848], [4.792256, -0.293125, 6.012692], [3.453244, 2.455375, 6.012692], [0.0, 0.0, -0.0], [2.7485, 2.7485, -0.0], [-0.0, -0.0, 4.008461], [2.7485, 2.7485, 4.008461], [2.856681, -0.306976, 2.004231], [-0.108181, 2.441524, 2.004231], [2.640319, 0.306976, 6.012692], [0.108181, 3.055476, 6.012692]]}}], "superlattice": {"thicknesses_A": {"La₀.₅Bi₀.₅GaO₃": 21.4, "YScO₃": 26.1}, "atoms_held": [1, 3, 6, 8, 11, 14, 17, 20, 23, 26, 29, 31, 34, 36, 39, 42, 45, 48, 51, 53, 56, 59, 63, 66, 70, 73, 76, 79, 82, 85, 89, 92, 95, 98, 102, 105, 108, 111, 115, 118], "structure_before_relaxing_A": {"symbols": ["O", "O", "O", "O", "O", "O", "O", "O", "O", "O", "O", "O", "O", "O", "O", "O", "O", "O", "O", "O", "O", "O", "O", "O", "O", "O", "O", "O", "O", "O", "O", "O", "O", "Ga", "Ga", "Ga", "Ga", "Ga", "Ga", "Ga", "Ga", "Ga", "Ga", "Ga", "La", "La", "La", "Bi", "Bi", "Bi", "La", "La", "Bi", "Bi", "Bi", "O", "O", "O", "O", "O", "O", "O", "O", "O", "O", "O", "O", "O", "O", "O", "O", "O", "O", "O", "O", "O", "O", "O", "O", "O", "O", "O", "O", "O", "O", "O", "O", "O", "O", "O", "O", "O", "O", "O", "Sc", "Sc", "Sc", "Sc", "Sc", "Sc", "Sc", "Sc", "Sc", "Sc", "Sc", "Sc", "Sc", "Y", "Y", "Y", "Y", "Y", "Y", "Y", "Y", "Y", "Y", "Y", "Y", "Y"], "cell": [[5.497, 0.0, 0.0], [0.0, 5.497, 0.0], [0.0, 0.0, 47.482463]], "positions": [[1.163069, 1.584994, 47.160401], [1.163069, 1.584994, 7.469744], [1.163069, 1.584994, 15.26155], [3.906419, 1.161682, 8.059372], [3.906419, 1.161682, 15.851178], [1.590581, 4.335318, 47.214896], [1.590581, 4.335318, 7.524239], [1.590581, 4.335318, 15.316045], [4.333931, 3.912006, 8.113867], [4.333931, 3.912006, 15.905673], [0.373529, 0.149759, 1.947951], [0.373529, 0.149759, 9.739757], [0.373529, 0.149759, 17.531563], [2.302505, 2.785338, 1.947951], [2.302505, 2.785338, 9.739757], [2.302505, 2.785338, 17.531563], [1.163069, 1.584994, 4.217964], [1.163069, 1.584994, 12.00977], [1.163069, 1.584994, 19.801576], [3.906419, 1.161682, 3.628336], [3.906419, 1.161682, 11.420142], [3.906419, 1.161682, 19.211948], [1.590581, 4.335318, 4.163469], [1.590581, 4.335318, 11.955275], [1.590581, 4.335318, 19.747081], [4.333931, 3.912006, 3.573842], [4.333931, 3.912006, 11.365648], [4.333931, 3.912006, 19.157454], [5.123471, 5.347241, 5.843854], [5.123471, 5.347241, 13.63566], [3.194495, 2.711662, 5.843854], [3.194495, 2.711662, 13.63566], [3.194495, 2.711662, 21.427466], [-0.0, -0.0, 0.0], [-0.0, -0.0, 7.791806], [-0.0, -0.0, 15.583612], [2.7485, 2.7485, 7.791806], [2.7485, 2.7485, 15.583612], [-0.0, -0.0, 3.895903], [-0.0, -0.0, 11.687709], [-0.0, -0.0, 19.479515], [2.7485, 2.7485, 3.895903], [2.7485, 2.7485, 11.687709], [2.7485, 2.7485, 19.479515], [2.793052, 5.320089, 1.947951], [2.793052, 5.320089, 9.739757], [2.793052, 5.320089, 17.531563], [5.485999, 2.513268, 1.947951], [5.485999, 2.513268, 9.739757], [5.485999, 2.513268, 17.531563], [2.703948, 0.176911, 5.843854], [2.703948, 0.176911, 13.63566], [0.011001, 2.983732, 5.843854], [0.011001, 2.983732, 13.63566], [0.011001, 2.983732, 21.427466], [1.08082, 1.668243, 22.875084], [1.08082, 1.668243, 30.892006], [1.08082, 1.668243, 38.908928], [3.82932, 1.080257, 23.98831], [3.82932, 1.080257, 32.005232], [3.82932, 1.080257, 40.022154], [3.82932, 1.080257, 0.556613], [1.66768, 4.416743, 22.875084], [1.66768, 4.416743, 30.892006], [1.66768, 4.416743, 38.908928], [4.41618, 3.828757, 23.98831], [4.41618, 3.828757, 32.005232], [4.41618, 3.828757, 40.022154], [4.41618, 3.828757, 0.556613], [0.704744, 0.293125, 25.435928], [0.704744, 0.293125, 33.45285], [0.704744, 0.293125, 41.469772], [2.043756, 3.041625, 25.435928], [2.043756, 3.041625, 33.45285], [2.043756, 3.041625, 41.469772], [1.08082, 1.668243, 27.996771], [1.08082, 1.668243, 36.013693], [1.08082, 1.668243, 44.030615], [3.82932, 1.080257, 26.883545], [3.82932, 1.080257, 34.900467], [3.82932, 1.080257, 42.917389], [1.66768, 4.416743, 27.996771], [1.66768, 4.416743, 36.013693], [1.66768, 4.416743, 44.030615], [4.41618, 3.828757, 26.883545], [4.41618, 3.828757, 34.900467], [4.41618, 3.828757, 42.917389], [4.792256, 5.203875, 21.427467], [4.792256, 5.203875, 29.444389], [4.792256, 5.203875, 37.461311], [4.792256, 5.203875, 45.478233], [3.453244, 2.455375, 29.444389], [3.453244, 2.455375, 37.461311], [3.453244, 2.455375, 45.478233], [-0.0, -0.0, 23.431697], [-0.0, -0.0, 31.448619], [-0.0, -0.0, 39.465541], [2.7485, 2.7485, 23.431697], [2.7485, 2.7485, 31.448619], [2.7485, 2.7485, 39.465541], [2.7485, 2.7485, -0.0], [-0.0, -0.0, 27.440158], [-0.0, -0.0, 35.45708], [-0.0, -0.0, 43.474002], [2.7485, 2.7485, 27.440158], [2.7485, 2.7485, 35.45708], [2.7485, 2.7485, 43.474002], [2.856681, 5.190024, 25.435928], [2.856681, 5.190024, 33.45285], [2.856681, 5.190024, 41.469772], [5.388819, 2.441524, 25.435928], [5.388819, 2.441524, 33.45285], [5.388819, 2.441524, 41.469772], [2.640319, 0.306976, 21.427467], [2.640319, 0.306976, 29.444389], [2.640319, 0.306976, 37.461311], [2.640319, 0.306976, 45.478233], [0.108181, 3.055476, 29.444389], [0.108181, 3.055476, 37.461311], [0.108181, 3.055476, 45.478233]]}, "structure_after_relaxing_A": {"symbols": ["O", "O", "O", "O", "O", "O", "O", "O", "O", "O", "O", "O", "O", "O", "O", "O", "O", "O", "O", "O", "O", "O", "O", "O", "O", "O", "O", "O", "O", "O", "O", "O", "O", "Ga", "Ga", "Ga", "Ga", "Ga", "Ga", "Ga", "Ga", "Ga", "Ga", "Ga", "La", "La", "La", "Bi", "Bi", "Bi", "La", "La", "Bi", "Bi", "Bi", "O", "O", "O", "O", "O", "O", "O", "O", "O", "O", "O", "O", "O", "O", "O", "O", "O", "O", "O", "O", "O", "O", "O", "O", "O", "O", "O", "O", "O", "O", "O", "O", "O", "O", "O", "O", "O", "O", "O", "Sc", "Sc", "Sc", "Sc", "Sc", "Sc", "Sc", "Sc", "Sc", "Sc", "Sc", "Sc", "Sc", "Y", "Y", "Y", "Y", "Y", "Y", "Y", "Y", "Y", "Y", "Y", "Y", "Y"], "cell": [[5.497, 0.0, 0.0], [0.0, 5.497, 0.0], [0.0, 0.0, 47.482463]], "positions": [[1.084053, 1.574434, 46.980578], [1.163069, 1.584994, 7.469744], [1.175892, 1.566187, 15.261582], [3.906419, 1.161682, 8.059372], [3.917004, 1.171108, 15.861744], [1.599618, 4.40322, 46.988342], [1.590581, 4.335318, 7.524239], [1.576874, 4.317153, 15.302342], [4.333931, 3.912006, 8.113867], [4.324751, 3.911756, 15.900644], [0.416086, 0.131142, 1.919307], [0.373529, 0.149759, 9.739757], [0.391239, 0.11896, 17.549847], [2.29115, 2.807149, 1.96506], [2.302505, 2.785338, 9.739757], [2.285134, 2.806468, 17.554495], [1.16993, 1.570703, 4.231556], [1.163069, 1.584994, 12.00977], [1.178538, 1.567439, 19.869132], [3.906502, 1.149636, 3.62408], [3.906419, 1.161682, 11.420142], [3.901314, 1.155449, 19.148793], [1.586932, 4.32202, 4.189168], [1.590581, 4.335318, 11.955275], [1.680087, 4.393045, 19.851593], [4.347779, 3.898143, 3.565855], [4.333931, 3.912006, 11.365648], [4.386125, 3.876874, 19.09492], [5.121066, 5.341287, 5.841062], [5.123471, 5.347241, 13.63566], [3.197716, 2.710668, 5.843237], [3.194495, 2.711662, 13.63566], [3.300332, 2.536922, 21.395073], [-0.035834, -0.003085, -0.112059], [0.0, 0.0, 7.791806], [0.004204, -0.006974, 15.59408], [2.7485, 2.7485, 7.791806], [2.735744, 2.74613, 15.589486], [0.013407, -0.004206, 3.879255], [0.0, 0.0, 11.687709], [-0.026078, -0.009602, 19.512682], [2.742738, 2.741829, 3.902873], [2.7485, 2.7485, 11.687709], [2.790419, 2.769709, 19.493653], [2.796312, 5.312333, 1.951537], [2.793052, 5.320089, 9.739757], [2.780174, 5.319592, 17.539597], [5.491517, 2.518866, 1.984611], [5.485999, 2.513268, 9.739757], [5.447515, 2.512489, 17.488756], [2.708001, 0.17622, 5.848699], [2.703948, 0.176911, 13.63566], [0.017404, 2.988363, 5.848648], [0.011001, 2.983732, 13.63566], [0.059906, 2.933815, 21.340665], [1.099467, 1.698388, 22.902873], [1.08082, 1.668243, 30.892006], [1.083478, 1.665429, 38.90273], [3.894588, 1.130119, 23.952359], [3.82932, 1.080257, 32.005232], [3.834572, 1.088416, 40.024161], [3.849517, 1.007072, 0.248116], [1.841094, 4.557257, 22.983512], [1.66768, 4.416743, 30.892006], [1.664288, 4.416439, 38.905793], [4.444065, 3.857128, 23.991552], [4.41618, 3.828757, 32.005232], [4.407706, 3.835275, 40.022526], [4.491244, 3.823485, 0.323101], [0.723884, 0.304249, 25.436359], [0.704744, 0.293125, 33.45285], [0.711253, 0.300095, 41.47257], [2.053297, 3.053577, 25.432792], [2.043756, 3.041625, 33.45285], [2.023637, 3.048025, 41.463429], [1.089547, 1.670789, 27.994074], [1.08082, 1.668243, 36.013693], [1.067083, 1.667931, 44.061616], [3.842902, 1.098846, 26.853073], [3.82932, 1.080257, 34.900467], [3.829488, 1.08694, 42.913393], [1.658047, 4.412448, 28.010932], [1.66768, 4.416743, 36.013693], [1.65859, 4.410052, 44.058399], [4.416818, 3.843459, 26.871751], [4.41618, 3.828757, 34.900467], [4.391117, 3.844769, 42.907041], [4.908042, 5.383311, 21.393702], [4.78993, 5.209104, 29.441435], [4.792256, 5.203875, 37.461311], [4.825986, 5.217686, 45.473018], [3.457147, 2.45755, 29.440277], [3.453244, 2.455375, 37.461311], [3.417092, 2.479723, 45.42934], [0.059953, -0.019447, 23.439639], [0.0, 0.0, 31.448619], [0.002965, 0.002095, 39.466034], [2.750147, 2.779097, 23.462813], [2.7485, 2.7485, 31.448619], [2.741948, 2.750361, 39.462418], [2.792173, 2.742778, -0.098179], [0.003518, 0.005645, 27.436611], [0.0, 0.0, 35.45708], [0.008209, -0.001615, 43.472103], [2.755434, 2.762379, 27.436675], [2.7485, 2.7485, 35.45708], [2.71843, 2.744826, 43.453415], [2.877968, 5.215169, 25.381095], [2.856681, 5.190024, 33.45285], [2.866409, 5.1911, 41.466502], [5.391541, 2.441758, 25.435454], [5.388819, 2.441524, 33.45285], [5.367701, 2.443297, 41.47294], [2.69146, 0.306794, 21.371046], [2.637158, 0.310195, 29.444092], [2.640319, 0.306976, 37.461311], [2.648113, 0.294554, 45.500668], [0.114305, 3.059598, 29.441111], [0.108181, 3.055476, 37.461311], [0.086978, 3.052335, 45.531037]]}}, "run_times": ["r²SCAN relaxation of a strained layer in the DFT code, 4 runs (20 atoms): 44 to 57 s each on 16 vCPUs (AMD EPYC, Intel Xeon).", "r²SCAN bands and permittivity of a strained layer in the DFT code, 2 runs (20 atoms): 39 to 79 s each on 16 vCPUs (AMD EPYC).", "r²SCAN, HSE06, dielectric-dependent hybrid and spin–orbit levels of a strained layer in the DFT code, 2 runs (20 atoms): 143 to 157 s each on 16 vCPUs (AMD EPYC, Intel Xeon).", "r²SCAN relaxation of the superlattice (120 atoms): 142 s on 16 vCPUs (AMD EPYC)."]}